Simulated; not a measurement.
{"material": "amorphous Ta₃₉Si₃₇Hf₂₄ oxide", "family": "amorphous high-κ oxides", "design": {"base": "Ta", "second": "Si", "second_percent": 37, "third": "Hf", "third_percent": 24, "fourth": null, "fourth_percent": 0, "nitrogen": 0}, "nominal_atomic_percent": {"Hf": 7.51, "O": 68.7, "Si": 11.58, "Ta": 12.21}, "method": "One cell of this glass, which learned potentials quenched from the melt and DFT then relaxed. One cell's values scatter about the glass's. Springs kept the hot anions from pairing. So fast a quench leaves more disorder than a real glass has, and the composition may really crystallise or unmix. VASP then calculated the cells in r²SCAN+rVV10 at one k-point, without spin. A cell counts as relaxed if no force is over 0.15 eV/Å. A learned potential proposes how the ions follow a strain or a field, and directions in which it slides are pinned. That can leave one cell's modulus a fifth too high. The moduli are Voigt's averages, an upper bound. Neighbours are counted within 1.32 times the cation's usual distance to its three nearest anions, and their means are over the cations. The mean bond length averages each kind of bond's median. The formation energy is from the elements' crystals and molecules, whose runs had their own cutoff and k-meshes, with no correction. The electrons' responses are plain r²SCAN's. The spectrum is of independent electrons on a finer mesh, with the empty bands raised by HSE06's shift. Tauc's line is fitted where α is 30,000 to 200,000 per cm, and no gap is given where it ends well below the cells' lowest transitions. The index is at 633 nm, from ε∞ in a finite field, with that spectrum's dispersion.", "check_against_measurements": {"summary": "Against measurements on dense films and bulk glasses of oxides and oxynitrides, this method's mean error, and its root-mean-square error in a change, were: density 1% low and 5% (45 cases); Young's modulus 18% low and 21% (29 cases); index 1% high and 3% (34 cases); dielectric constant κ 3% low and 37% (76 cases); Tauc gap 13% low and 23% (31 cases, and 1 with no value). Over amorphous materials of all sorts, they were 1% high and 2% for 50 bond lengths, and 1% high and 13% for 53 coordination numbers. No formation energy or thermal conductivity was compared.", "properties": {"density": {"bar": "met", "least_change_taken_as_resolved": "12%"}, "Young's modulus": {"bar": "missed, with an error in a change of 21% (23% among films), against a bar of 11% and 64% for predicting no change", "least_change_taken_as_resolved": "26%"}, "refractive index": {"bar": "missed, with an error in a change of 4.1% among films, against a bar of 3.5% and 19% for predicting no change", "least_change_taken_as_resolved": "7%"}, "dielectric constant κ": {"bar": "missed, with an error in a change of 37% (45% among films), against a bar of 15% and 90% for predicting no change", "least_change_taken_as_resolved": "57%"}, "Tauc gap": {"bar": "missed, with an error in a change of 23%, against a bar of 9% and 39% for predicting no change", "least_change_taken_as_resolved": "26%"}, "mean bond length": {"bar": "missed, with an error in a change of 2.7% among films, against a bar of 2% and 22% for predicting no change", "least_change_taken_as_resolved": "4%"}, "mean coordination number": {"bar": "missed, with an error in a change of 13% (15% among films), against a bar of 10% and 69% for predicting no change", "least_change_taken_as_resolved": "17%"}}}, "atoms_in_the_cell": {"Hf": 7, "O": 68, "Si": 12, "Ta": 12}, "density_g_per_cm3": 5.565, "youngs_modulus_gpa": 81.041, "mean_coordination": 4.903, "mean_bond_length_angstrom": 1.863, "formation_energy_ev_per_atom": -3.136, "bulk_modulus_gpa": 58.787, "shear_modulus_gpa": 31.9, "failures": [], "structure_from_the_learned_potential": {"cubic_cell_side_angstrom": 11.299, "positions_angstrom": {"Hf": [[0.736, 8.27, 6.85], [6.066, 5.27, 3.921], [11.014, 2.326, 11.118], [10.646, 1.3, 5.105], [0.277, 4.453, 5.173], [3.055, 2.288, 4.859], [1.328, 9.906, 3.309]], "O": [[3.262, 7.879, 0.04], [3.33, 2.917, 6.759], [6.407, 10.811, 8.448], [1.45, 0.965, 0.06], [6.891, 2.723, 1.366], [6.383, 5.144, 5.82], [4.61, 3.425, 0.344], [1.402, 8.57, 4.878], [5.578, 5.013, 1.833], [4.031, 10.651, 7.405], [0.233, 3.975, 0.739], [10.182, 0.561, 0.877], [0.262, 2.603, 9.151], [6.999, 4.682, 10.899], [2.04, 5.061, 4.483], [7.282, 0.397, 11.169], [9.369, 2.491, 2.553], [5.494, 6.797, 10.463], [0.752, 3.94, 7.035], [4.351, 0.935, 9.925], [7.56, 0.435, 2.73], [2.663, 11.174, 2.749], [2.723, 2.597, 1.772], [0.051, 11.094, 4.124], [4.482, 0.658, 1.063], [3.153, 7.742, 8.742], [6.693, 8.489, 7.066], [10.866, 0.226, 9.625], [8.056, 7.165, 10.814], [5.343, 9.407, 10.73], [8.516, 6.584, 6.277], [7.262, 5.902, 8.689], [2.572, 0.511, 5.623], [10.011, 6.631, 1.151], [0.936, 6.57, 11.216], [2.835, 5.168, 8.328], [9.399, 7.485, 3.997], [1.464, 10.014, 7.316], [5.155, 10.258, 2.906], [4.35, 3.943, 3.835], [10.62, 4.795, 3.165], [6.726, 7.312, 3.732], [4.864, 9.027, 5.268], [4.287, 6.585, 4.042], [3.062, 8.465, 3.066], [4.877, 6.527, 7.299], [2.437, 6.946, 6.356], [2.449, 5.376, 1.713], [6.44, 11.246, 5.418], [10.826, 1.018, 7.03], [2.676, 3.02, 9.982], [8.267, 8.442, 1.819], [7.88, 4.552, 3.456], [9.82, 3.324, 4.969], [8.81, 0.69, 4.982], [7.838, 9.576, 4.159], [0.936, 6.905, 2.953], [1.066, 2.558, 4.607], [10.174, 8.659, 6.324], [9.088, 2.552, 11.116], [0.429, 9.624, 1.587], [1.277, 9.593, 10.334], [9.801, 9.051, 11.088], [1.893, 1.054, 8.137], [0.567, 7.447, 8.641], [5.377, 7.901, 1.579], [11.1, 6.388, 5.717], [4.458, 1.395, 3.737]], "Si": [[9.312, 3.819, 3.46], [6.132, 3.942, 0.706], [9.752, 7.303, 5.57], [7.65, 11.192, 4.258], [0.23, 1.102, 8.45], [9.077, 7.802, 0.571], [8.094, 8.195, 3.396], [4.223, 0.265, 2.628], [6.954, 6.158, 10.248], [4.842, 7.983, 0.066], [3.344, 6.565, 7.665], [2.528, 11.182, 7.094]], "Ta": [[0.358, 5.724, 1.526], [2.165, 3.419, 8.139], [3.16, 1.74, 11.294], [4.924, 8.448, 3.373], [8.312, 1.461, 1.223], [5.826, 11.105, 10.167], [6.764, 6.554, 7.025], [3.711, 4.141, 2.045], [2.34, 6.929, 4.268], [11.109, 10.383, 0.009], [5.686, 10.051, 6.64], [1.76, 7.822, 10.082]]}}, "structure_relaxed_by_dft": {"cubic_cell_side_angstrom": 11.308, "positions_angstrom": {"Hf": [[0.745, 8.274, 6.852], [6.062, 5.264, 3.934], [11.03, 2.325, 11.126], [10.673, 1.298, 5.097], [0.284, 4.455, 5.176], [3.061, 2.289, 4.853], [1.345, 9.894, 3.306]], "O": [[3.247, 7.909, 0.039], [3.334, 2.922, 6.749], [6.407, 10.808, 8.457], [1.451, 0.969, 0.07], [6.899, 2.726, 1.378], [6.39, 5.134, 5.827], [4.603, 3.424, 0.354], [1.412, 8.58, 4.893], [5.579, 5.013, 1.848], [4.034, 10.659, 7.41], [0.234, 3.974, 0.749], [10.171, 0.558, 0.875], [0.276, 2.623, 9.156], [6.983, 4.685, 10.914], [2.042, 5.055, 4.457], [7.283, 0.417, 11.17], [9.38, 2.5, 2.55], [5.474, 6.796, 10.477], [0.763, 3.966, 7.044], [4.335, 0.927, 9.927], [7.568, 0.437, 2.73], [2.679, 11.171, 2.751], [2.731, 2.598, 1.792], [0.082, 11.103, 4.12], [4.495, 0.66, 1.062], [3.148, 7.758, 8.743], [6.708, 8.495, 7.059], [10.875, 0.258, 9.641], [8.038, 7.165, 10.83], [5.346, 9.416, 10.76], [8.536, 6.584, 6.286], [7.25, 5.907, 8.697], [2.567, 0.517, 5.625], [10.003, 6.626, 1.155], [0.919, 6.6, 11.233], [2.856, 5.17, 8.352], [9.408, 7.496, 4.0], [1.466, 10.022, 7.33], [5.176, 10.261, 2.904], [4.356, 3.935, 3.856], [10.636, 4.808, 3.17], [6.732, 7.309, 3.75], [4.873, 9.038, 5.274], [4.293, 6.579, 4.041], [3.072, 8.478, 3.091], [4.881, 6.546, 7.29], [2.429, 6.93, 6.364], [2.429, 5.385, 1.702], [6.448, 11.264, 5.419], [10.855, 1.038, 7.027], [2.676, 3.026, 9.994], [8.263, 8.444, 1.821], [7.89, 4.566, 3.462], [9.837, 3.327, 4.97], [8.84, 0.67, 4.976], [7.834, 9.583, 4.153], [0.939, 6.937, 2.952], [1.065, 2.563, 4.613], [10.192, 8.666, 6.325], [9.103, 2.562, 11.122], [0.436, 9.651, 1.58], [1.27, 9.624, 10.318], [9.815, 9.037, 11.101], [1.904, 1.066, 8.14], [0.571, 7.433, 8.64], [5.369, 7.884, 1.589], [11.123, 6.395, 5.709], [4.477, 1.387, 3.747]], "Si": [[9.323, 3.829, 3.463], [6.128, 3.939, 0.718], [9.766, 7.308, 5.573], [7.659, 11.201, 4.259], [0.236, 1.12, 8.454], [9.07, 7.798, 0.572], [8.099, 8.197, 3.4], [4.24, 0.261, 2.629], [6.938, 6.16, 10.257], [4.835, 7.99, 0.076], [3.35, 6.568, 7.676], [2.531, 11.191, 7.098]], "Ta": [[0.354, 5.731, 1.532], [2.175, 3.418, 8.142], [3.169, 1.745, 11.306], [4.943, 8.455, 3.39], [8.323, 1.46, 1.218], [5.825, 11.114, 10.181], [6.774, 6.557, 7.024], [3.702, 4.158, 2.059], [2.345, 6.933, 4.278], [11.112, 10.39, 0.001], [5.704, 10.069, 6.656], [1.749, 7.84, 10.09]]}}, "run_times": ["melt and quench on the learned potential PET-MAD-S 1.6 (with VASP's single points, to correct its pressure), 6 runs (96 to 102 atoms): 4,636 to 10,394 s each on 4 vCPUs (AMD EPYC, Intel Xeon).", "r²SCAN+rVV10 relaxation in VASP, 6 runs (96 to 102 atoms): 417 to 991 s each on 16 vCPUs (AMD EPYC).", "r²SCAN response to a field in VASP, 4 runs (96 to 102 atoms): 2,061 to 3,485 s each on 16 vCPUs (AMD EPYC).", "r²SCAN+rVV10 force constants in VASP, 4 runs (96 to 102 atoms): 797 to 1,098 s each on 16 vCPUs (AMD EPYC).", "r²SCAN+rVV10 elastic constants in VASP, 5 runs (96 to 102 atoms): 786 to 1,699 s each on 16 vCPUs (AMD EPYC, Intel Xeon).", "HSE06 levels in VASP, 4 runs (96 to 102 atoms): 161 to 320 s each on 16 vCPUs (AMD EPYC, Intel Xeon).", "r²SCAN optical spectrum in VASP, 4 runs (96 to 102 atoms): 556 to 878 s each on 16 vCPUs (AMD EPYC).", "r²SCAN response to a field in VASP (again, by damped steps, as the Born charges had missed their sum rule), 2 runs (96 atoms): 3,927 to 5,297 s each on 16 vCPUs (AMD EPYC).", "r²SCAN+rVV10 elastic constants in VASP, with no result: 1,281 s on 16 vCPUs (Intel Xeon)."]}